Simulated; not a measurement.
{"formula": "Li2TlMnBr6", "space_group": "R-3", "property": "band gap", "method": {"name": "HSE06, without phonons or spin–orbit coupling, but for the values that name the coupling", "program": "dft", "known_error": "In our tests on 44 magnetic insulators of 3d metals, HSE06 missed the measured gap, mostly an edge of absorption, by 0.7 eV on average, and was usually too wide."}, "notes": ["Whether the gap is direct is judged in the zone of the magnetic cell, which is twice as large as the crystal's primitive cell and folds its bands.", "That is with the moments along c, and is only an estimate, since a magnet's band edges may be other states in the two methods.", "The remaining notes are on the crystal's structure and ground state.", "r²SCAN+U+rVV10 can choose the wrong magnetic order, or give one to a crystal that really has none."], "caution": "The crystal's structure or ground state is in some doubt; see the notes after the results.", "structure": {"cell": {"a": 6.75, "c": 42.492}, "sites": [["Li", "6c", 0, 0, 0.0842], ["Li", "6c", 0, 0, 0.4105], ["Tl", "3a", 0, 0, 0], ["Tl", "3b", 0, 0, 0.5], ["Mn", "6c", 0, 0, 0.256], ["Br", "18f", 0.0011, 0.3286, 0.7051], ["Br", "18f", 0.0038, 0.3435, 0.8899]], "relaxed_in": "r²SCAN+U+rVV10 (U = 1.7 eV on Mn)", "starting_structure": "a calculated one from the Alexandria database"}, "values": {"band_gap_eV": 1.38, "gap_type": "indirect", "least_direct_gap_eV": 1.56, "band_gap_with_spin_orbit_eV": 1.38, "sizes_of_the_largest_moments_within_atomic_spheres_μB": {"Mn": 4.5}}, "ground_state": {"method": "r²SCAN+U+rVV10", "program": "dft", "energy_above_hull_meV_per_atom": 46, "band_gap_eV": 0.89, "band_gap_with_spin_orbit_eV": 0.89, "magnetic_order": "antiferromagnetic"}, "notes_on_the_results": {"notes": ["Spin–orbit coupling doesn't change the gap in r²SCAN+U+rVV10 on this structure, and so is taken not to change HSE06's.", "The remaining notes are on the crystal's structure and ground state.", "The crystal's relaxation began in space group P-1 with 10 atoms in the primitive cell, and ended within 0.03 Å of the higher symmetry of space group R-3.", "Against the structure on which the magnetic orders were first compared, the lowest one's relaxation strains the crystal by up to 3.4% and shifts atoms by up to 0.41 Å."]}, "run_times": {"this_property": ["HSE06 single point with band energies (40 atoms, 9 k-points, bands at 7 k-points, spin-polarised): 3.4 min on 32 vCPUs (Intel Xeon).", "PBEsol+U single point (40 atoms, 9 k-points, spin-polarised): 20 s on 16 vCPUs (Intel Xeon).", "HSE06 single point (40 atoms, 9 k-points, spin-polarised): 1.8 min on 32 vCPUs (Intel Xeon).", "Together these used 2.8 vCPU-hours."]}}